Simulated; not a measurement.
{"formula": "NiIr2", "space_group": "Immm", "property": "surface energy and work function", "of": {"face": "(0 0 1)", "terminations": ["Ni, with Ir at 1.30 Å beneath it as cut", "Ir, with Ir at 1.33 Å beneath it as cut"]}, "method": {"name": "r²SCAN on a slab", "program": "dft", "known_error": "In our r²SCAN tests, work functions were 0.2 eV too low on average and up to 0.7 (37 faces of 16 crystals), and five elements' mean surface energies within 21% of measurement; compounds' are untested."}, "notes": ["The slab has no spin, so any moment that Ni would take up at the face is left out.", "The surface stress is rough: in our test on one face of a metal, it went from 0.8 to 1.9 N/m with the mesh and the thickness.", "The cut breaks 50.2 Ni–Ir (2.63 Å) and 10.0 Ir–Ir (2.59 Å) bonds per nm², for the two new faces together.", "The slab's two sides differ, so its energy and stress are their means, and any pair of numbers is in the order of the terminations.", "The slab is bare and stoichiometric. A learned potential (PET-OMat) chose its cut and starting positions, from which r²SCAN relaxed it, with its middle held. A reconstruction may have been missed, and no other thickness was tried.", "The values leave out spin–orbit coupling."], "structure": {"cell": {"a": 2.703, "b": 3.687, "c": 7.849}, "sites": [["Ni", "2a", 0, 0, 0], ["Ir", "4i", 0, 0, 0.3348]], "relaxed_in": "r²SCAN", "starting_structure": "a calculated one, made by putting other elements into a structure from the Materials Project or the Crystallography Open Database and relaxing it with the learned potential PET-OMat", "slab": {"atoms": 12, "thickness_A": 15.7, "surface_cell": {"a": 2.7, "b": 3.69, "gamma": 90.0}}}, "values": {"mean_surface_energy_J_per_m2": 2.74, "work_function_eV": [4.48, 5.37], "mean_tensile_surface_stress_averaged_over_directions_N_per_m": 1.9, "outer_atoms_move_out_from_slab_middle_A": [{"Ni": -0.15}, {"Ir": -0.13}]}, "ground_state": {"method": "r²SCAN", "program": "dft", "energy_above_hull_meV_per_atom": 7, "magnetic_order": "none"}, "notes_on_the_results": {"notes": ["Another cut of this face gives 2.77 J/m²."]}, "run_times": {"this_property": ["The learned potential PET-OMat, first guess at the structure, which DFT may not use (3 atoms): 8 s on 4 vCPUs (Intel Xeon).", "The learned potential PET-OMat, screening and relaxations of candidate slabs, 3 runs (at most 112 atoms): from 26 s (1 face) to 94 s (13 faces) on 16 vCPUs (AMD EPYC), summing to 2.4 min.", "r²SCAN relaxation in a fixed cell (21 atoms, 64 k-points, cell with vacuum, 4 steps): 50 s on 4 vCPUs (AMD EPYC 9R45).", "r²SCAN single point, 3 runs: from 12 s (6 atoms, 2,800 k-points) to 26 s (6 atoms, 2,720 k-points) on 16 vCPUs (AMD EPYC), summing to 61 s.", "r²SCAN single point (3 atoms, 4,320 k-points): 21 s on 4 vCPUs (Intel Xeon 6975P-C).", "r²SCAN relaxation in a fixed cell, 4 runs (cell with vacuum): from 26 s (12 atoms, 140 k-points, 4 steps) to 74 s (30 atoms, 70 k-points, 4 steps) on 16 vCPUs (Intel Xeon), summing to 3.0 min.", "r²SCAN single point, 3 runs: from 46 s (3 atoms, 4,800 k-points) to 73 s (12 atoms, 300 k-points, cell with vacuum) on 4 vCPUs (Intel Xeon), summing to 2.8 min.", "r²SCAN single point, 3 runs (cell with vacuum): from 29 s (24 atoms, 160 k-points) to 84 s (15 atoms, 240 k-points) on 16 vCPUs, summing to 2.7 min.", "Together these used 2.7 vCPU-hours.", "These runs were for 5 cuts of its faces together."]}}